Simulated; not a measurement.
{"formula": "Sc6SnSe5", "space_group": "C2/m", "property": "plasma frequency and Fermi velocity", "method": {"name": "r²SCAN", "program": "The DFT code and BoltzTraP2 26.3.1", "known_error": "In our tests on 28 metals, its plasma frequencies missed the measured ones by 13% in the median and were mostly too high, most of all in the magnets Fe and FeSn, at 1.7 and 2.6 times the measured."}, "notes": ["BoltzTraP2 interpolated the bands from 4906 irreducible k-points. The sums over the Fermi surface are at 300 K, without spin–orbit coupling. The plasma frequency is Drude's, unscreened. All electrons are taken to have one mean free path λ, which isn't calculated. Correlations that make electrons heavier are left out."], "structure": {"cell": {"a": 6.782, "b": 11.744, "c": 6.785, "beta": 109.39}, "sites": [["Sc", "4i", 0.2549, 0, 0.7479], ["Sc", "8j", 0.2461, 0.3307, 0.7458], ["Sn", "2a", 0, 0, 0], ["Se", "2d", 0, 0.5, 0.5], ["Se", "4g", 0, 0.333, 0], ["Se", "4h", 0, 0.1654, 0.5]], "relaxed_in": "r²SCAN", "starting_structure": "a calculated one from the Alexandria database"}, "values": {"plasma_frequency_eV": 3.98, "rms_fermi_velocity_1e5_m_per_s": 5.01, "resistivity_times_mean_free_path_1e-16_ohm_m2": 16.5, "lowest_plasma_frequency_eV": 3.8, "highest_plasma_frequency_eV": 4.23, "resistivity_times_mean_free_path_along_best_axis_1e-16_ohm_m2": 14.9, "resistivity_times_mean_free_path_along_worst_axis_1e-16_ohm_m2": 17.5}, "ground_state": {"method": "r²SCAN", "program": "dft", "energy_above_hull_meV_per_atom": 47, "magnetic_order": "none"}, "notes_on_the_results": {"notes": ["The plasma frequency is 4.23 eV at 5° from [101], 3.88 along b and 3.80 at 5° from [10−1], with a root mean square of 3.98. On their own k-mesh, these sums have 0.51 states per eV and atom at the Fermi level.", "The resistivity times λ is 14.9 × 10⁻¹⁶ Ω m² at 6° from [101], 17.3 along b and 17.5 at 6° from [10−1], with a harmonic mean of 16.5."]}, "run_times": {"this_property": ["r²SCAN single point with band energies, 11 runs (12 atoms, 192 k-points): from 14 s (bands at 86 k-points) to 4.8 min (bands at 1,635 k-points) on 16 vCPUs, summing to 13 min.", "BoltzTraP2, band interpolation and Boltzmann transport, 4 runs (12 atoms, 6 bands): from 3 s (86 irreducible k-points) to 13 s (1,686 irreducible k-points) on 4 vCPUs (AMD EPYC), summing to 25 s.", "BoltzTraP2, band interpolation and Boltzmann transport (12 atoms, 6 bands, 4,906 irreducible k-points): 60 s on 32 vCPUs (AMD EPYC).", "Together these used 4.1 vCPU-hours."]}}